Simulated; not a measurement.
{"formula": "C4H11ClSi", "space_group": "Pna2_1", "property": "relaxed structure and formation energy", "method": {"name": "r²SCAN+rVV10", "program": "dft", "known_error": "On molecular and organic crystals with hydrogen in our tests, none with a Hubbard U, it put 14 formation energies 0.1 eV per atom below their measured enthalpies, and made volumes 5% too small, on average."}, "notes": ["The hull is built from a list of measured and predicted phases of these elements, in the same method. Most of those were relaxed by a learned potential and then loosely by DFT, which in a few left the potential's cell as it was.", "The formation energy leaves out zero-point energy, which matters with so much hydrogen.", "The cohesive energy is relative to free atoms, and not to free molecules.", "An organic compound can lie far above the hull and still keep, since its bonds change only over high barriers.", "The groups are judged by their atoms' distances, and leave out bonds to metals.", "A label such as C1 counts that element's sites, in the structure's order.", "Our list of phases has no other structure of this formula, so none was compared.", "In a crystal of molecules, the gap in r²SCAN+rVV10 was typically 35 to 45% narrower than by G₀W₀ in our tests."], "values": {"formation_energy_eV_per_atom": -0.248, "energy_above_hull_meV_per_atom": 101, "cohesive_energy_eV_per_atom": 3.93, "band_gap_eV": 5.74, "gap_is_direct": false, "least_direct_gap_eV": 5.79, "density_g_per_cm3": 1.18, "volume_Å3_per_atom": 10.13, "magnetic_order": "none", "covalent_groups_of_non_metals_per_formula_unit": {"C4H11ClSi": 1}, "dimensions_of_bonding": 0, "is_polar": true, "nearest_neighbours_Å": {"C–H": 1.09, "C–Cl": 1.81, "Si–C": 1.86}, "neighbours": {"Si": "4 C (1 at 1.86, 2 at 1.87 and 1 at 1.89 Å) [SiC₄ tetrahedron, angles 105 to 112°]", "C1": "2 H at 1.09 Å (108° apart), 1 Cl at 1.81 Å and 1 Si at 1.89 Å (Cl–C–Si 112°)", "C2, C3 and C4": "3 H at 1.09 Å and 1 Si at 1.86 to 1.87 Å", "H1, H2, H3, H4, H5, H6, H7, H8, H9, H10 and H11": "1 C at 1.09 Å", "Cl": "1 C at 1.81 Å"}, "lowest_mixture_of_other_formulas": [{"formula": "CH4", "space_group": "I-43m", "share_of_atoms": 0.735, "formation_energy_eV_per_atom": -0.258, "structure_is_from": "the Materials Project"}, {"formula": "SiCH2Cl2", "space_group": "P-1", "share_of_atoms": 0.176, "formation_energy_eV_per_atom": -0.797}, {"formula": "SiC", "space_group": "P6_3mc", "share_of_atoms": 0.059, "formation_energy_eV_per_atom": -0.324, "structure_is_from": "the Materials Project"}, {"formula": "C", "share_of_atoms": 0.029}], "energy_above_that_mixture_meV_per_atom": 101}, "measured": ["Measured at 160 K: a = 13.878 Å, b = 6.385 Å and c = 8.400 Å (Fraser and Parsons, Acta Crystallographica E, 2004; COD 2203530). The relaxed volume is 7.5% smaller. In the measured cell, the relaxed fractional coordinates put every atom but H within 0.13 Å of its measured place, and every H within 0.26 Å. A measured place of H is often rough, above all where it was found with X-rays, which hardly see H and put it too near the atom that it is bonded to.", "Measured: volume 10.95 Å³/atom (160 K, diffraction)."], "structure": {"cell": {"a": 13.59, "b": 6.199, "c": 8.175}, "sites": [["Si", "4a", 0.1462, 0.1629, -0.0019], ["C", "4a", 0.0525, 0.2926, 0.1383], ["C", "4a", 0.1014, 0.2252, 0.7871], ["C", "4a", 0.15, 0.867, 0.0392], ["C", "4a", 0.2296, 0.7812, 0.5347], ["H", "4a", 0.0184, 0.7897, 0.6332], ["H", "4a", 0.0254, 0.1715, 0.7703], ["H", "4a", 0.0406, 0.4623, 0.1097], ["H", "4a", 0.08, 0.791, 0.0082], ["H", "4a", 0.1037, 0.3991, 0.7646], ["H", "4a", 0.1466, 0.1469, 0.694], ["H", "4a", 0.1664, 0.834, 0.1678], ["H", "4a", 0.1745, 0.6938, 0.4632], ["H", "4a", 0.2078, 0.7922, 0.9656], ["H", "4a", 0.2092, 0.768, 0.6637], ["H", "4a", 0.2262, 0.951, 0.4996], ["Cl", "4a", 0.0916, 0.2834, 0.35]], "relaxed_in": "r²SCAN+rVV10", "before_relaxation": {"source": "a measured one from the Crystallography Open Database", "space_group": "Pna2_1", "cell": {"a": 13.878, "b": 6.385, "c": 8.4}, "sites": [["Si", "4a", 0.1465, 0.172, 0], ["C", "4a", 0.0582, 0.3037, 0.137], ["C", "4a", 0.1032, 0.2305, 0.7943], ["C", "4a", 0.1468, 0.8851, 0.0392], ["C", "4a", 0.2319, 0.7813, 0.5341], ["H", "4a", 0.0064, 0.7634, 0.6236], ["H", "4a", 0.0368, 0.1733, 0.7803], ["H", "4a", 0.0538, 0.4553, 0.1082], ["H", "4a", 0.0808, 0.8273, 0.0201], ["H", "4a", 0.1024, 0.3857, 0.7778], ["H", "4a", 0.1477, 0.1644, 0.7153], ["H", "4a", 0.1659, 0.8589, 0.1522], ["H", "4a", 0.1849, 0.7113, 0.4613], ["H", "4a", 0.1937, 0.8151, 0.9663], ["H", "4a", 0.2126, 0.7561, 0.6471], ["H", "4a", 0.2327, 0.9351, 0.5123], ["Cl", "4a", 0.0938, 0.2822, 0.3422]]}}, "notes_on_the_results": {"notes": ["DFT reaches this structure both by itself and after a learned potential has taken the relaxation's first steps. No distortion of lower symmetry was looked for, except any that an order of spins or orbitals brings, so the crystal may be unstable against one.", "Its volume ends 7% smaller than in the measured structure from which it began. The calculation leaves out thermal and zero-point expansion.", "The strongest bonds, judged by their lengths, form separate SiC₄H₁₁Cl groups, and the shortest contact between those is H–H at 2.26 Å. Between atoms other than H it is C–Cl at 3.59 Å.", "The formation energy is relative to diamond Si, graphite, H₂ molecules and Cl₂ molecules.", "The relaxed crystal is itself among the listed phases, and the Materials Project or the COD lists a sample in its space group.", "No moments survive from a start with parallel spins.", "The band gap is indirect, from Γ to the zone-boundary point k = (0, 0, 0.5). The least direct gap lies at a point near k = (0, 0, 0.45). Here k is in the reciprocal axes of the conventional cell."]}, "run_times": {"relaxation_and_ground_state": ["The learned potential PET-MAD, first guess at the structure, which DFT may not use (68 atoms): 20 s on 4 vCPUs (Intel Xeon).", "r²SCAN+rVV10 single point, 2 runs (68 atoms, 18 k-points, spin-polarised): 85 s to 1.8 min each on 16 vCPUs (AMD EPYC).", "r²SCAN+rVV10 relaxation, 4 runs (68 atoms): from 63 s (60 k-points, 2 steps) to 6.4 min (18 k-points, 16 steps) on 16 vCPUs, summing to 11 min.", "r²SCAN+rVV10 single point with band energies, 3 runs (68 atoms, 18 k-points): from 41 s (bands at 24 k-points) to 1.9 min (bands at 81 k-points) on 16 vCPUs, summing to 3.3 min.", "Together these used 4.8 vCPU-hours."]}}